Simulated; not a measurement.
{"formula": "Ho6Mn23", "space_group": "Fm-3m", "property": "relaxed structure and formation energy", "method": {"name": "r²SCAN", "program": "our DFT code", "known_error": "On magnetic metals in our tests, it missed measured formation enthalpies by 0.08 eV per atom and volumes by 2% on average. Its competing phases and elements may have used any of our builds. Put on one zero, their energies agreed within 0.13 meV per atom in nine of ten, but about one magnetic run in fifty ended in another state."}, "notes": ["A learned potential took the relaxation's first steps, and DFT finished it. No distortion of lower symmetry was looked for, except any that an order of spins or orbitals brings, so the crystal may be unstable against one.", "The hull is built from a list of measured and predicted phases of these elements, in the same method. Most of those were relaxed by a learned potential and then loosely by DFT, which in a few left the potential's cell as it was.", "The states at the Fermi level are averaged over about 0.1 eV.", "A label such as Mn1 counts that element's sites, in the structure's order.", "Our list of phases has no other structure of this formula, so none was compared.", "Ho is calculated as trivalent, with its 4f electrons held in the core, so their moment and levels are left out. Its PAW file is pslibrary's, regenerated with an added f projector that was set by agreement with VASP.", "Holding 4f in the core leaves false steps in formation energy from one lanthanide to the next. The energy above the hull mostly cancels these steps. A frozen 4f shell overstates the lanthanides' contraction.", "r²SCAN can give a metal moments that are too large, or that the real one lacks, and can choose the wrong order.", "r²SCAN's large moments on Mn made several metals' volumes over 5% too large in our tests."], "caution": "Some of these results are doubtful; see the notes after them.", "values": {"formation_energy_eV_per_atom": -0.113, "energy_above_hull_meV_per_atom": 0, "band_gap_eV": 0.0, "states_at_fermi_level_per_eV_per_atom": 0.43, "unenhanced_sommerfeld_coefficient_mJ_per_K2_per_mol_of_atoms": 1.01, "density_g_per_cm3": 7.35, "volume_Å3_per_atom": 17.56, "magnetic_order_without_4f_moments": "ferrimagnetic", "kind_of_order_is_decided_in_this_method": true, "net_moment_without_4f_moments_μB_per_formula_unit": 34.86, "dimensions_of_bonding": 3, "is_polar": false, "nearest_neighbours_Å": {"Mn–Mn": 2.6, "Ho–Mn": 3.1}, "neighbours": {"Ho": "12 Mn (4 at 3.10, 4 at 3.20 and 4 at 3.22 Å) and 4 Ho at 3.66 Å", "Mn1": "8 Mn at 2.63 Å [cube]", "Mn2": "8 Mn (4 at 2.60 and 4 at 2.79 Å) and 4 Ho at 3.22 Å [icosahedron]", "Mn3": "10 Mn at 2.63 to 3.03 Å and 3 Ho at 3.10 Å", "Mn4": "9 Mn (6 at 2.60 and 3 at 2.77 Å) and 3 Ho at 3.20 Å [icosahedron]"}, "lowest_mixture_of_other_formulas": [{"formula": "HoMn5", "space_group": "Amm2", "share_of_atoms": 0.759, "formation_energy_eV_per_atom": -0.068, "structure_is_by_analogy": true}, {"formula": "HoMn2", "space_group": "Fd-3m", "share_of_atoms": 0.241, "formation_energy_eV_per_atom": -0.108, "structure_is_from": "the Materials Project"}], "energy_above_that_mixture_meV_per_atom": -35}, "measured": ["Measured at an unlisted temperature: a = 12.340 Å (Poroshkovaya Metallurgiya 5, 55, 1965; COD 1522284). The relaxed volume is 8.4% larger. In the measured cell, the relaxed fractional coordinates put every atom within 0.05 Å of its measured place.", "The measured magnetic order is ferrimagnetic, from the saturation moment (DeSavage et al., Journal of Applied Physics, 1965). The calculation holds the 4f electrons of Ho in the core, and so leaves out their moments.", "A real order can be non-collinear, or repeat over a longer distance than any of the few arrangements that are calculated.", "Measured: volume 16.20 Å³/atom (diffraction)."], "structure": {"cell": {"a": 12.677}, "sites": [["Ho", "24e", 0.296, 0, 0], ["Mn", "4a", 0, 0, 0], ["Mn", "24d", 0, 0.25, 0.25], ["Mn", "32f", 0.1197, 0.1197, 0.1197], ["Mn", "32f", 0.3224, 0.3224, 0.3224]], "relaxed_in": "r²SCAN", "before_relaxation": {"source": "a measured one from the Crystallography Open Database", "space_group": "Fm-3m", "cell": {"a": 12.34}, "sites": [["Ho", "24e", 0.297, 0, 0], ["Mn", "4a", 0, 0, 0], ["Mn", "24d", 0, 0.25, 0.25], ["Mn", "32f", 0.122, 0.122, 0.122], ["Mn", "32f", 0.322, 0.322, 0.322]]}}, "notes_on_the_results": {"notes": ["Its volume ends 8% larger than in the measured structure from which it began, which is beyond the usual error.", "The formation energy is relative to hcp Ho (taken without spin, though weak 5d moments would lower that metal by about 20 meV per atom in r²SCAN with 4f frozen) and antiferromagnetic δ-Mn (lower in r²SCAN than its usual form)."]}, "run_times": {"relaxation_and_ground_state": ["The learned potential PET-OMat, first guess at the structure, which DFT may not use (29 atoms): 10 s on 4 vCPUs (AMD EPYC).", "Our DFT code, r²SCAN single point, with its SCF unconverged (29 atoms, 3×3×3 k-mesh, spin-polarised): 2.8 min on 4 vCPUs (AMD EPYC 9R45).", "Our DFT code, r²SCAN single point (29 atoms, 3×3×3 k-mesh, spin-polarised): 5.0 min on 16 vCPUs (Intel Xeon).", "Our DFT code, r²SCAN relaxation (29 atoms, 5×5×5 k-mesh, spin-polarised, 12 steps): 8 s on one H100 GPU.", "Our DFT code, r²SCAN relaxation, 3 runs (29 atoms, 5×5×5 k-mesh, spin-polarised): from 22 s (2 steps) to 2.7 min (7 steps) on 16 vCPUs, summing to 4.2 min.", "Our DFT code, r²SCAN single point, 37 runs (29 atoms, spin-polarised): from 26 s to 6.5 min (both of those: 5×5×5 k-mesh, light settings) on 4 vCPUs, summing to 94 min.", "Our DFT code, r²SCAN single point, 39 runs (spin-polarised): from 9 s to 2.9 min (both of those: 29 atoms, 5×5×5 k-mesh, light settings) on 16 vCPUs, summing to 43 min.", "Our DFT code, r²SCAN single point, 6 runs (29 atoms, 5×5×5 k-mesh, spin-polarised, light settings): 4 to 7 s each on one H100 GPU, summing to 33 s.", "Our DFT code, r²SCAN single point with band energies, 2 runs (29 atoms, 6×6×6 k-mesh, spin-polarised): 34 s (bands at 19 k-points) and 37 s (bands at 32 k-points) on 16 vCPUs (AMD EPYC).", "Together these used 21 vCPU-hours and 42 s of an H100."]}}